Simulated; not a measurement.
{"material": "amorphous SiO₂/largely crystalline HfO₂ with an oxide layer of 75% Pm and 25% Pb", "family": "dipole layers between amorphous silica and largely crystalline hafnia", "design": {"dopant": "Pm", "codopant": "Pb", "share": 25}, "added_cations_1e14_per_cm2": {"Pb": 1.81, "Pm": 5.44}, "method": "Learned potentials made this structure. NEP89 quenched the two films, and PET-MAD relaxed them, and then, with every mass set to 25 u, melted the middle of the stack at 5000 K, held it at 3200 K for 4.5 ps, cooled it to 1400 K in 9 ps and then to 100 K, and relaxed it. r²SCAN in our DFT code at 500 eV (PAW, Γ point, dipole correction) then relaxed it for up to 12 steps, towards 0.12 eV/Å. Atoms tagged 0 stayed where the potentials put them, and those tagged 2 moved as one body. The undoped stacks' and crystalline oxides' values were calculated beforehand in our DFT code, with the same PAW files. A threshold shift is the vacuum step of a blank, which is the same stack with a layer of HfO₂, less this stack's. The learned potential is poor for open 4f shells, so it melted La in place of Pm, and only the DFT relaxation tells the two apart. There Pm is trivalent, with its 4f electrons held in the core, so their levels are left out of the gap.", "check_against_measurements": "This method missed its check: for six elements, differences between mean shifts were 0.32 V off, where 0.25 was allowed and predicting no change gives 0.44. That supports a large change's direction, and not its size. The other quantities are unchecked. No measured shift was compared for Pb. No measured shift was compared for Pm.", "limits": "There is no silicon channel, gate metal or fixed charge, and the layer was put at the interface by hand. The potentials have no explicit long-range electrostatics. PET-MAD's energies favour large dipoles more than r²SCAN's do, so it probably exaggerates differences between layers. The slab's free faces can set its gap. The melt's height is fixed by an assumed volume for each oxide, which the added thickness mostly repeats.", "note": "This is one small glass. Its step scatters from glass to glass by 0.6 to 1.2 V, depending on the layer, so only the mean of many is a prediction. A state's shares are as our DFT code divides it among the atoms, and another division would give other shares.", "caution": "Some of these results are doubtful; see the notes after them.", "zero_of_the_shifts": "The blank only adds HfO₂ to HfO₂, which should shift nothing, yet its vacuum step lies 0.26 ± 0.05 V from that of the stack with no layer, for an unknown cause. So the zero of these shifts is unsure by about that much, and those from the blank were mostly more negative than the measured ones.", "threshold_shift_of_all_cells_V": {"mean": -0.621, "standard_error": 0.069, "cells": 128, "mean_from_the_stack_with_no_layer": -0.356}, "r2SCAN": {"vacuum_step_hafnia_less_silica_eV": -0.707, "slab_gap_eV": 4.037, "highest_filled_state_shares": {"O": 0.7, "Si": 0.02, "Hf": 0.0, "Pm": 0.02, "Pb": 0.26}, "lowest_empty_state_shares": {"O": 0.4, "Si": 0.0, "Hf": 0.59, "Pm": 0.01, "Pb": 0.0}, "threshold_shift_V": -1.189, "largest_force_left_eV_per_angstrom": 0.122, "dopants": {"Pb": {"effective_coordination_number": 3.81, "oxygen_bond_angstrom": 2.341, "share_of_its_oxygens_on_Si": 0.86, "share_of_its_oxygens_on_Hf": 0.0}, "Pm": {"effective_coordination_number": 5.68, "oxygen_bond_angstrom": 2.361, "share_of_its_oxygens_on_Si": 0.54, "share_of_its_oxygens_on_Hf": 0.5}}, "Si_O_Si_bridges": 40, "oxygens_on_one_Si": 16, "O_O_bonds": 0}, "structure_from_the_learned_potentials": {"cell_angstrom": [10.5, 10.5, 29.0], "elements": "O O O O Si Si O Si Si Si Si O O Si O O O O Si O O O Si O O O Si Si O Si Si Si Si O O O O Si O O O Si O Si O O O O Si O O O O O O Si Si O Si O O O O O Si O O O O Si O O Hf O O O O O O O O O O O O O O Hf O Hf O Hf O O Hf O O O O O Hf Hf O Hf O O O O O Hf O Hf Hf Hf O Hf O Hf O Hf O O O O O O Hf Hf Hf O Hf O O O Hf Hf Hf O O O O Hf Hf O Pm Pm O O O O O O O Pm O O O Pb O Pm Pm Pb Pm", "tags": "1110011010111111010010010010010001010111011110111000001101001110101001011121111211222112221122121211212122222221122212121212111222121121211211121111111111111111111", "positions_angstrom": [[1.399, 4.124, 10.919], [8.341, 9.027, 11.421], [9.149, 5.323, 14.484], [1.158, 9.436, 7.092], [10.282, 9.322, 7.899], [8.145, 7.456, 11.743], [9.697, 7.7, 15.369], [3.871, 9.848, 6.407], [8.441, 6.744, 14.746], [7.702, 5.45, 6.358], [3.695, 0.251, 9.324], [4.364, 6.593, 11.018], [1.04, 6.636, 9.94], [5.565, 3.892, 16.326], [1.902, 6.542, 12.42], [7.262, 6.688, 15.867], [6.388, 6.367, 6.159], [1.235, 6.048, 16.442], [8.786, 3.986, 8.751], [4.925, 8.612, 6.237], [10.216, 4.576, 9.024], [4.45, 1.598, 8.728], [5.206, 7.167, 6.92], [8.15, 0.994, 10.926], [5.641, 7.363, 8.485], [8.546, 9.056, 5.319], [3.573, 6.39, 12.499], [4.771, 2.083, 7.215], [7.656, 3.997, 5.624], [1.118, 5.04, 9.648], [1.164, 9.407, 5.481], [3.706, 4.853, 7.815], [9.131, 0.048, 5.722], [4.915, 5.046, 9.036], [3.899, 6.18, 6.879], [7.97, 3.488, 10.094], [9.299, 10.493, 7.351], [7.444, 2.413, 11.249], [8.893, 0.154, 13.492], [5.846, 2.076, 11.284], [9.624, 7.906, 7.438], [0.975, 10.081, 10.578], [1.395, 8.78, 11.443], [8.937, 10.475, 11.899], [4.571, 10.36, 10.638], [0.422, 7.996, 5.073], [2.169, 0.445, 9.918], [6.998, 6.729, 10.729], [5.525, 6.435, 9.85], [3.931, 3.467, 6.983], [6.352, 2.299, 7.083], [4.395, 0.877, 6.172], [0.125, 0.099, 5.015], [2.744, 9.601, 5.222], [0.027, 0.393, 11.599], [10.4, 6.997, 16.679], [9.46, 7.758, 5.802], [9.285, 6.029, 17.356], [7.792, 2.586, 6.429], [8.871, 6.288, 5.582], [9.744, 6.933, 11.73], [7.864, 2.877, 12.74], [7.75, 7.274, 13.334], [8.246, 1.367, 5.44], [4.897, 0.837, 11.977], [8.867, 2.793, 7.64], [0.391, 7.944, 17.935], [2.251, 5.004, 8.514], [7.91, 5.144, 7.964], [0.851, 7.252, 11.411], [3.472, 9.816, 7.995], [10.485, 9.476, 9.456], [1.739, 2.434, 18.556], [4.804, 5.276, 15.974], [1.426, 9.489, 23.982], [6.138, 9.772, 16.262], [3.002, 7.659, 18.344], [8.354, 2.464, 20.359], [5.641, 0.966, 18.167], [6.669, 5.991, 23.985], [8.177, 0.727, 18.415], [5.687, 5.88, 19.71], [1.741, 7.738, 22.165], [9.484, 9.494, 23.932], [9.48, 5.998, 23.94], [0.491, 4.103, 18.226], [0.39, 6.056, 19.936], [5.521, 0.741, 23.554], [4.271, 4.248, 21.972], [8.113, 5.994, 22.463], [3.129, 9.471, 20.247], [4.493, 7.672, 19.752], [4.271, 0.741, 21.967], [6.996, 4.243, 22.169], [7.339, 6.252, 18.319], [6.996, 0.742, 22.169], [3.161, 5.958, 20.284], [4.227, 6.001, 23.93], [8.355, 6.091, 20.183], [5.684, 0.182, 13.208], [5.525, 4.242, 23.557], [4.449, 0.729, 19.9], [6.995, 7.743, 22.172], [4.452, 4.234, 19.808], [1.744, 0.741, 22.165], [9.523, 0.742, 21.979], [9.483, 2.492, 23.934], [6.67, 9.493, 23.985], [1.741, 4.245, 22.159], [2.859, 9.49, 22.449], [4.228, 9.494, 23.922], [9.695, 0.68, 19.85], [1.818, 9.528, 18.436], [0.278, 0.74, 23.56], [9.522, 4.245, 21.98], [5.52, 7.742, 23.558], [8.427, 9.519, 20.404], [0.279, 4.241, 23.561], [0.535, 0.722, 18.238], [0.276, 7.74, 23.563], [0.426, 9.439, 19.998], [1.425, 5.987, 23.983], [4.142, 7.388, 13.598], [1.426, 2.494, 23.976], [8.164, 4.125, 18.453], [3.085, 2.49, 20.246], [7.027, 2.426, 18.797], [2.861, 5.992, 22.452], [8.111, 9.493, 22.461], [4.228, 2.493, 23.921], [9.702, 4.246, 19.855], [6.67, 2.492, 23.981], [5.614, 9.477, 19.806], [3.007, 4.275, 18.321], [8.113, 2.492, 22.46], [9.645, 7.868, 19.867], [2.86, 2.494, 22.447], [5.634, 2.52, 20.222], [8.215, 8.079, 18.386], [9.523, 7.739, 21.979], [2.186, 9.774, 16.389], [1.839, 5.914, 18.569], [6.828, 9.618, 18.171], [4.27, 7.741, 21.969], [9.489, 3.826, 16.255], [5.154, 7.59, 15.577], [5.588, 3.795, 17.984], [3.684, 4.831, 12.995], [9.2, 1.555, 15.831], [5.762, 7.664, 18.01], [3.096, 0.722, 18.401], [4.653, 2.759, 15.575], [0.315, 2.472, 20.078], [4.0, 0.64, 16.232], [2.009, 2.287, 16.461], [3.548, 1.574, 12.501], [0.609, 3.132, 14.338], [9.958, 4.089, 12.622], [7.085, 3.463, 15.956], [2.627, 4.164, 15.127], [7.199, 1.322, 14.597], [3.575, 3.432, 11.163], [0.474, 0.778, 14.976]]}, "structure_after_r2SCAN": {"cell_angstrom": [10.5, 10.5, 29.0], "elements": "O O O O Si Si O Si Si Si Si O O Si O O O O Si O O O Si O O O Si Si O Si Si Si Si O O O O Si O O O Si O Si O O O O Si O O O O O O Si Si O Si O O O O O Si O O O O Si O O Hf O O O O O O O O O O O O O O Hf O Hf O Hf O O Hf O O O O O Hf Hf O Hf O O O O O Hf O Hf Hf Hf O Hf O Hf O Hf O O O O O O Hf Hf Hf O Hf O O O Hf Hf Hf O O O O Hf Hf O Pm Pm O O O O O O O Pm O O O Pb O Pm Pm Pb Pm", "tags": "1110011010111111010010010010010001010111011110111000001101001110101001011121111211222112221122121211212122222221122212121212111222121121211211121111111111111111111", "positions_angstrom": [[1.441, 4.388, 10.907], [8.312, 8.975, 11.046], [9.308, 5.264, 13.869], [1.158, 9.436, 7.092], [10.282, 9.322, 7.899], [8.151, 7.442, 11.505], [9.973, 7.646, 14.734], [3.871, 9.848, 6.407], [8.699, 6.673, 14.293], [7.702, 5.45, 6.358], [3.682, 0.263, 9.316], [4.312, 6.711, 10.84], [1.067, 6.813, 9.825], [5.904, 3.957, 15.702], [1.915, 6.658, 12.307], [7.629, 6.502, 15.505], [6.388, 6.367, 6.159], [1.636, 6.116, 15.752], [8.786, 3.986, 8.751], [4.925, 8.612, 6.237], [10.196, 4.627, 9.058], [4.45, 1.598, 8.728], [5.206, 7.167, 6.92], [7.936, 0.917, 10.716], [5.641, 7.363, 8.485], [8.546, 9.056, 5.319], [3.57, 6.495, 12.322], [4.771, 2.083, 7.215], [7.656, 3.997, 5.624], [1.099, 5.208, 9.594], [1.164, 9.407, 5.481], [3.706, 4.853, 7.815], [9.131, 0.048, 5.722], [4.921, 5.01, 9.011], [3.899, 6.18, 6.879], [7.903, 3.466, 10.04], [9.299, 10.493, 7.351], [7.338, 2.358, 11.154], [8.843, -0.102, 13.205], [5.721, 2.103, 11.25], [9.624, 7.906, 7.438], [0.939, 10.171, 10.529], [1.288, 8.92, 11.498], [8.84, 10.428, 11.622], [4.499, 10.371, 10.666], [0.422, 7.996, 5.073], [2.146, 0.508, 9.866], [6.992, 6.619, 10.62], [5.519, 6.411, 9.791], [3.931, 3.467, 6.983], [6.352, 2.299, 7.083], [4.395, 0.877, 6.172], [0.125, 0.099, 5.015], [2.744, 9.601, 5.222], [-0.114, 0.571, 11.344], [10.778, 7.017, 16.016], [9.46, 7.758, 5.802], [9.751, 6.037, 16.781], [7.792, 2.586, 6.429], [8.871, 6.288, 5.582], [9.741, 6.937, 11.573], [7.826, 2.696, 12.637], [7.728, 7.328, 13.108], [8.246, 1.367, 5.44], [4.794, 0.882, 11.987], [8.867, 2.793, 7.64], [0.73, 8.038, 17.21], [2.251, 5.004, 8.514], [7.91, 5.144, 7.964], [0.837, 7.357, 11.338], [3.472, 9.816, 7.995], [10.515, 9.439, 9.437], [2.103, 2.446, 17.879], [5.2, 5.343, 15.27], [1.772, 9.533, 23.237], [6.537, 9.742, 15.65], [3.316, 7.705, 17.636], [8.704, 2.501, 19.602], [5.978, 1.037, 17.401], [7.014, 6.035, 23.24], [8.498, 0.757, 17.7], [6.032, 5.961, 19.099], [2.086, 7.783, 21.42], [9.829, 9.538, 23.188], [9.826, 6.042, 23.195], [0.849, 4.082, 17.466], [0.761, 6.09, 19.227], [5.867, 0.786, 22.809], [4.616, 4.293, 21.227], [8.458, 6.039, 21.718], [3.472, 9.503, 19.523], [4.812, 7.739, 19.045], [4.616, 0.786, 21.222], [7.342, 4.288, 21.424], [7.64, 6.239, 17.679], [7.341, 0.787, 21.424], [3.499, 5.988, 19.542], [4.572, 6.045, 23.185], [8.732, 6.118, 19.494], [5.538, 0.261, 13.263], [5.87, 4.287, 22.812], [4.816, 0.796, 19.157], [7.34, 7.787, 21.427], [4.801, 4.299, 19.09], [2.089, 0.786, 21.42], [9.868, 0.787, 21.234], [9.828, 2.537, 23.189], [7.015, 9.537, 23.24], [2.087, 4.289, 21.414], [3.204, 9.535, 21.704], [4.573, 9.538, 23.177], [10.03, 0.727, 19.106], [2.174, 9.569, 17.725], [0.624, 0.785, 22.815], [9.868, 4.289, 21.235], [5.866, 7.786, 22.813], [8.746, 9.557, 19.64], [0.624, 4.286, 22.816], [0.867, 0.771, 17.482], [0.622, 7.784, 22.818], [0.758, 9.496, 19.269], [1.77, 6.032, 23.238], [4.175, 7.507, 13.372], [1.771, 2.539, 23.231], [8.522, 4.187, 17.77], [3.445, 2.562, 19.512], [7.369, 2.49, 18.04], [3.207, 6.037, 21.707], [8.456, 9.537, 21.716], [4.574, 2.538, 23.176], [10.073, 4.294, 19.121], [7.015, 2.537, 23.236], [5.948, 9.544, 19.136], [3.358, 4.323, 17.535], [8.458, 2.537, 21.715], [9.997, 7.898, 19.126], [3.206, 2.538, 21.702], [5.989, 2.57, 19.483], [8.538, 8.069, 17.682], [9.869, 7.784, 21.234], [2.476, 9.87, 15.682], [2.196, 5.958, 17.865], [7.201, 9.624, 17.568], [4.616, 7.785, 21.224], [9.737, 3.884, 15.654], [5.696, 7.614, 14.953], [5.967, 4.003, 17.363], [3.756, 4.916, 12.717], [9.54, 1.664, 15.35], [6.057, 7.706, 17.343], [3.448, 0.739, 17.704], [4.946, 2.822, 15.059], [0.679, 2.499, 19.375], [4.339, 0.674, 15.492], [2.446, 2.217, 15.81], [3.417, 1.595, 12.487], [0.91, 3.276, 13.988], [10.091, 3.774, 12.258], [7.411, 3.36, 15.501], [2.949, 4.215, 14.805], [7.52, 1.193, 14.43], [3.507, 3.43, 11.024], [0.926, 0.932, 14.672]]}, "notes_on_the_results": {"known_limit": "Where our DFT code holds a lanthanide's 4f shell in the core, it uses pslibrary's PAW files with an added f projector. That projector was set by agreement with VASP, so a repeat in VASP isn't wholly independent. "}, "run_times": ["melt and quench of 2 cells with the learned potential PET-MAD, 64 runs (163 atoms): 2,333 to 4,987 s each on 4 vCPUs (AMD EPYC, Intel Xeon).", "r²SCAN relaxation in our DFT code, 128 runs (163 atoms): 156 to 1,598 s each on 16 vCPUs (AMD EPYC, Intel Xeon).", "HSE06 single point in our DFT code, 4 runs (163 atoms): 1,265 to 1,348 s each on 16 vCPUs (AMD EPYC, Intel Xeon)."]}